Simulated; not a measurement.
{"formula": "SrNi2Cu", "space_group": "R-3m", "property": "optical response and colour of a metal", "method": {"name": "r²SCAN", "program": "dft", "known_error": "In our tests on 21 metals, its reflectance near 633 nm missed the measured one by 4 percentage points in the median, but by 19 to 28 in copper, TiN and AuAl₂, and in an earlier test by 38 in VN."}, "notes": ["The spectrum is that of independent particles, without local fields or spin–orbit coupling. The free electrons' damping isn't calculated, but taken as 0.1 eV. The transitions between bands are smeared by 0.1 eV, and their lifetimes, which would smooth peaks and dips, are left out.", "A reflectance is a flat surface's at normal incidence, and the colour is that of its mirror reflection in daylight. They and ε are means over polarisations. The film is free-standing and has that mean ε, and the sunlight is AM1.5G. The sphere is far smaller than the wavelength, and a value for a range is a mean over photon energy.", "r²SCAN puts the filled d bands of Cu too high, so any transitions from them begin too low, in a true metal by some tenths of an eV. These are the figures of the magnetic order that is given, and can change much with that order. The plasma energy and colour can be far off if the moments are false.", "The lowest plasmon is taken as the first energy at which ε₁ rises through zero with an ε₂ under 2, or under 5 if that zero is sharp. The strongest peak of energy loss can lie far higher."], "caution": "The crystal's structure or ground state is in some doubt; see the notes after the results.", "structure": {"cell": {"a": 4.101, "c": 15.304}, "sites": [["Sr", "3a", 0, 0, 0], ["Ni", "6c", 0, 0, 0.1823], ["Cu", "3b", 0, 0, 0.5]], "relaxed_in": "r²SCAN", "starting_structure": "a calculated one from the Alexandria database"}, "values": {"unscreened_plasma_energy_of_free_electrons_eV": 4.75, "least_unscreened_plasma_energy_over_polarisations_eV": 2.66, "polarisation_of_plasmon_and_onset": "across c", "lowest_plasmon_eV": 6.73, "interband_onset_eV": null, "reflectance_percent": {"450 nm": 50, "550 nm": 54, "633 nm": 53, "650 nm": 53}, "permittivity_at_633_nm": {"ε1": -3.2, "ε2": 14}, "interband_ε2": {"0.5 eV": 17, "0.75 eV": 19, "1 eV": 18, "1.25 eV": 16, "1.5 eV": 16, "2 eV": 13, "3 eV": 8.3, "5 eV": 3.3}, "plasmonic_quality_−ε1/ε2_at_633_nm": 0.23, "colour_CIELAB": {"L*": 78, "a*": -2, "b*": 3, "C*": 4}, "sunlight_absorbed_by_an_opaque_piece_percent": 44, "daylight_through_a_10_nm_film_percent": 35, "width_of_hyperbolic_range_eV": 0.11, "absorption_of_a_small_sphere_in_water_um2_per_um3": {"400 to 700 nm": 20, "700 to 1350 nm": 6.2}, "mean_interband_ε2_from_800_to_2500_nm": 17}, "ground_state": {"method": "r²SCAN", "program": "dft", "energy_above_hull_meV_per_atom": 25, "magnetic_order": "ferromagnetic", "kind_of_order_is_decided_in_this_method": false}, "notes_on_the_results": {"notes": ["The free electrons' plasma energy is 4.75 eV (5.5 across c and 2.7 along c). The plasmon is given for light polarised across c, where the crystal conducts best. With the transitions between bands, the lowest plasmon lies at 6.73 eV, where that polarisation's ε₁ rises through zero and ε₂, with the free electrons' part, is 1.2. By axis, the lowest plasmons are: 6.73 eV across c and none under 8 eV (a zero at 0.63 eV is too damped) along c.", "Up to 8 eV, the mean ε₂ of the transitions between bands has a local peak of 3.6 at 5.8 eV. For light polarised across c, the ε₂ of the transitions between bands is already over 1 at 0.3 eV, the lowest energy that is looked at, so no onset is given. A clear window, in which it stays under 1 just above the plasmon, is looked for only where the plasmon lies under 5 eV.", "At 633 nm, by axis, ε is −8.9 + 17i across c and 8.1 + 7.9i along c. Depending on the polarisation, it reflects 63% across c and 33% along c, a contrast of 30 points.", "The absorption of a small sphere of it in water has no strong, clear peak between 0.5 and 5 eV, but rises to 149 μm² per μm³ by 5 eV. The sphere's plasmon needs ε₁ near −3.5 and a small ε₂.", "From 0.72 eV to 0.83 eV the crystal is hyperbolic: ε₁ is negative for one polarisation and positive for another, and in both larger in size than ε₂. The loss matters least at 0.74 eV, where ε is −40 + 34i across c and 5.9 + 4.9i along c. Its lower end is set by the positive ε₁, and just beyond it ε is 4.5 + 4.6i along c. Its upper end is set by the negative ε₁, and just beyond it ε is −31 + 32i across c.", "The remaining notes are on the crystal's structure and ground state.", "Another structure of this formula, one from Alexandria in space group R3m, lies 10 meV per atom below the crystal.", "The magnetic order is undecided, since the lowest states are too close to rank with confidence. DFT often gives a metal weak moments that the real one lacks, so this one's may not be real."]}, "run_times": {"this_property": ["r²SCAN single point with independent-particle optics (4 atoms, 4,000 k-points, 72 bands, k·p interpolation between the k-points, spin-polarised): 1.8 min on 16 vCPUs (Intel Xeon)."]}}